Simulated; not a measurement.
{"formula": "NbV5Mo2", "space_group": "I4/mmm", "property": "orbital make-up of the electronic states", "method": {"name": "r²SCAN, with Löwdin's projections of the states", "program": "our DFT code", "known_error": "In our tests on 61 crystals, our DFT code and VASP agreed within 0.05 eV on a centre and 1 point on a share nine times in ten, but another choice of orbitals often changes a share by 10 to 60% of itself, and typically moves a centre by 0.1 eV, or by 0.3 for an early metal's d and 0.7 for a metal's p."}, "notes": ["Our DFT code projects the states on free atoms' orbitals, made orthogonal by Löwdin's method, and our own script averages over energy, so counts and shares are approximate.", "A shell's centre is the mean energy of the middle 80% of its filled states, over all its element's atoms, and its marks are the means around their 10% and 90% points. Its count includes its share of the bonds, so a formally empty shell has one too.", "Energies are from the Fermi level, and states are counted down to −17 eV. A shell may have gaps between its marks, so its centre is a mean and needn't be a level. Weight in a distant band can pull a mark far out, and the centre too.", "Densities of states are of both spins, and are converged to about 5%, except beside narrow peaks and in dips. Those at the Fermi level are averaged over about 0.1 eV, so beside a steep edge they take in its tail.", "The rest of the states lies in shells that aren't named, such as most elements' outer s, or in no orbital, as between the atoms. Most metals' empty p shells aren't projected on, so their neighbours' counts and shares take in part of that weight.", "The remaining notes are on the crystal's structure and ground state.", "r²SCAN can give a metal moments that are too large, or that the real one lacks, and can choose the wrong order."], "values": {"filled_shells": {"Nb 4d": {"electrons_per_atom": 4.5, "centre_eV": -1.98, "lower_mark_eV": -3.6, "upper_mark_eV": -0.4}, "V 3d": {"electrons_per_atom": 3.9, "centre_eV": -1.48, "lower_mark_eV": -3.2, "upper_mark_eV": -0.3}, "Mo 4d": {"electrons_per_atom": 5.4, "centre_eV": -2.11, "lower_mark_eV": -3.6, "upper_mark_eV": -0.6}}, "states_at_the_fermi_level_per_eV_per_atom": 1.01, "mean_states_per_eV_per_atom_in_ranges_from_the_fermi_level": {"−1.5 to 0 eV": 1.45, "−0.3 to 0 eV": 1.25, "0 to 0.3 eV": 0.98, "0 to 1.5 eV": 0.72}, "shares_at_the_fermi_level_percent": {"V 3d": 65, "Mo 4d": 12, "Nb 4d": 8, "the rest": 15}, "states_at_the_fermi_level_per_eV_per_atom_of_its_element": {"Nb 4d": 0.61, "V 3d": 1.05, "Mo 4d": 0.5}}, "structure": {"cell": {"a": 6.143, "c": 6.138}, "sites": [["Nb", "2a", 0, 0, 0], ["V", "2b", 0, 0, 0.5], ["V", "8f", 0.25, 0.25, 0.25], ["Mo", "4c", 0, 0.5, 0]], "relaxed_in": "r²SCAN", "starting_structure": "a calculated one from the Alexandria database"}, "ground_state": {"method": "r²SCAN", "program": "our DFT code", "energy_above_hull_meV_per_atom": 63, "magnetic_order": "ferromagnetic"}, "notes_on_the_results": {"notes": ["Within 1.5 eV of the Fermi level the density of states, per eV and atom and averaged over about 0.1 eV, is highest (1.69) at −0.75 eV. Within 1.5 eV of the Fermi level it is lowest (0.50) at +0.90 eV."]}, "run_times": {"this_property": ["Our DFT code, r²SCAN single point with density of states (8 atoms, 8×8×8 k-mesh, 15×15×15 k-mesh for the density of states, spin-polarised): 31 s on 16 vCPUs (AMD EPYC)."]}}